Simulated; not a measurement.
{"formula": "BaTiO3", "space_group": "R3m", "property": "barrier to an ion's migration", "of": {"ion": "Ba", "charge": 2, "mechanism": "vacancy", "path": "the easiest"}, "method": {"name": "r²SCAN in a supercell, on paths from nudged elastic bands in the learned potential PET-MAD", "program": "The DFT code, with UPET 0.3.1 and ASE 3.30 for the paths", "known_error": "For doubly charged ions in crystals without moments we have compared only four barriers with measurements, which plain r²SCAN missed by 0.1 to 0.3 eV, three of them too low; the highest of those barriers is about 2.7 eV."}, "notes": ["The barrier is the least energy, above the lowest form of one isolated vacancy, at which the hops that were found join into an endless path. The energy to make the vacancy, its binding to other defects, and zero-point motion are left out.", "The supercell has 45 atoms and repeats every 9.0 Å, with the crystal's lattice held. The vacancy is made by removing Ba²⁺, against a uniform background charge, so no polaron goes with it.", "The potential's own values and the size corrections come from structures that the learned potential PET-MAD relaxed and DFT didn't. The potential was trained on r²SCAN, and has no notion of charge.", "Each energy has its own size correction, for the strain between the defect and its periodic copies, which the potential finds in a cell of 315 atoms. By a sum over point charges, the charge's interaction with its copies makes the barrier too high by about 1.7 eV divided by the static permittivity, which wasn't calculated.", "Fixed settings of the search for hops, unless a run says otherwise: BFGS relaxes the defect's forms to 0.015 eV/Å or for 150 steps, whichever comes first. A band starts with 5 to 9 images between its ends, and has springs of 1 eV/Å² and the improved tangent. FIRE moves it to 0.3 eV/Å or for 25 steps, and then, with its top image climbing and looser limits for the others, to 0.04 eV/Å or for 80 steps. A band that passes a resting place is split there. A top image that hasn't settled is then moved on its own, by BFGS. A hop is given up if its ends relax to other places, if over 0.12 eV/Å is left on its top image, or if an atom jumps over 2.2 Å between images. In a larger cell BFGS relaxes each form and saddle to 0.01 eV/Å or for 110 steps, with a saddle kept from moving along its band. Any band still running 120 minutes into the search is stopped, and so is any relaxation at 180 minutes.", "Fixed settings of DFT's correction of a hop: it takes up to 10 quasi-Newton steps, which start from the potential's force constants and move no atom over 0.2 Å. They end once the next is predicted to change the energy by under 0.02 eV, or 0.06 after the last that is allowed, and that change is added. A saddle whose first forces reach 0.15 eV/Å (rms) is also tested by a step off it, if any step is left.", "The remaining notes are on the crystal's structure and ground state.", "The gap in r²SCAN is typically 20 to 30% too narrow, by our tests."], "caution": "Some of these results are doubtful; see the notes after them.", "structure": {"cell": {"a": 5.68, "c": 6.994}, "sites": [["Ba", "3a", 0, 0, 0], ["Ti", "3a", 0, 0, 0.4866], ["O", "9b", 0.1635, 0.8365, 0.3496]], "relaxed_in": "r²SCAN", "starting_structure": "a measured one from the Crystallography Open Database"}, "values": {"barrier_eV": 4.37, "path_crosses_the_crystal": "in all three directions", "hops_calculated_in_DFT": [{"between": "two Ba sites", "length_Å": 4.02, "direction": "along ⟨−1 1 1⟩", "saddle_above_the_lowest_form_eV": 4.37}], "neighbours_of_the_moving_ion": {"at_the_limiting_saddle": "4 O at 2.35 to 2.45 Å and 4 Ti at 2.97 to 3.19 Å", "nearest_other_atom_there": "O at 3.23 Å", "nearest_O_there_had_they_not_moved": "1.81 to 2.23 Å", "nearest_O_when_it_is_on_its_lattice_site": "12 at 2.78 to 2.93 Å"}, "size_correction_in_the_barrier_eV": -0.37, "by_the_learned_potential_alone": {"barrier_eV": 4.63, "energies_along_the_limiting_hop_without_size_correction_eV": [0.0, 0.64, 2.18, 4.0, 5.0, 4.11, 2.24, 0.66, 0.0], "limiting_hop_bows_by_Å": 0.1}}, "ground_state": {"method": "r²SCAN", "program": "dft", "energy_above_hull_meV_per_atom": 0, "magnetic_order": "none"}, "notes_on_the_results": {"notes": ["On the potential's vacancy and saddle, r²SCAN found forces of 0.11 eV/Å (rms). Relaxing them in r²SCAN moved atoms by up to 0.09 Å. That took 1 step for the vacancy and 1 step for the saddle.", "The potential's own barrier is rough, as any over 3 eV is, since a potential learns few cells that are so squeezed.", "In the supercell the potential has 5.00 eV for the saddle that limits its own easiest path, and on the same structures, with no atom moved, a second potential, PET-OMat, has 4.83 eV.", "The search follows a limited number of forms and hops, and can miss a lower path. Of 3 candidate hops, 1 was followed to a saddle."]}, "run_times": {"this_property": ["The learned potential PET-MAD, relaxations and nudged elastic bands for a vacancy's hops (44 atoms, at least 1 path, minima and saddles relaxed again with 314 atoms): 93 s on 16 vCPUs (Intel Xeon).", "The learned potential PET-MAD, finite-difference Hessian to precondition DFT's steps, 2 runs (44 atoms): 26 s each on 4 vCPUs (Intel Xeon).", "r²SCAN single point, 4 runs (44 atoms, 1 k-point, charged cell): 13 to 17 s each on 4 vCPUs (AMD EPYC), summing to 60 s.", "Together these used 32 vCPU-minutes."]}}